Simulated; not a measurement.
{"material": "amorphous Al₅₄Zr₂₄Sc₂₂ oxynitride with 23% N", "family": "amorphous high-κ oxides", "design": {"base": "Al", "second": "Sc", "second_percent": 22, "third": "Zr", "third_percent": 24, "fourth": null, "fourth_percent": 0, "nitrogen": 23}, "nominal_atomic_percent": {"Al": 22.01, "N": 13.62, "O": 45.61, "Sc": 8.97, "Zr": 9.78}, "method": "One cell of this glass, which learned potentials quenched from the melt and DFT then relaxed. One cell's values scatter about the glass's. Springs kept the hot anions from pairing. So fast a quench leaves more disorder than a real glass has, and the composition may really crystallise or unmix. VASP then calculated the cells in r²SCAN+rVV10 at one k-point, without spin. A cell counts as relaxed if no force is over 0.15 eV/Å. A learned potential proposes how the ions follow a strain or a field, and directions in which it slides are pinned. That can leave one cell's modulus a fifth too high. The moduli are Voigt's averages, an upper bound. Neighbours are counted within 1.32 times the cation's usual distance to its three nearest anions, and their means are over the cations. The mean bond length averages each kind of bond's median. The formation energy is from the elements' crystals and molecules, whose runs had their own cutoff and k-meshes, with no correction. The electrons' responses are plain r²SCAN's. The spectrum is of independent electrons on a finer mesh, with the empty bands raised by HSE06's shift. Tauc's line is fitted where α is 30,000 to 200,000 per cm, and no gap is given where it ends well below the cells' lowest transitions. The index is at 633 nm, from ε∞ in a finite field, with that spectrum's dispersion.", "check_against_measurements": {"summary": "Against measurements on dense films and bulk glasses of oxides and oxynitrides, this method's mean error, and its root-mean-square error in a change, were: density 1% low and 5% (45 cases); Young's modulus 18% low and 21% (29 cases); index 1% high and 3% (34 cases); dielectric constant κ 3% low and 37% (76 cases); Tauc gap 13% low and 23% (31 cases, and 1 with no value). Over amorphous materials of all sorts, they were 1% high and 2% for 50 bond lengths, and 1% high and 13% for 53 coordination numbers. No formation energy or thermal conductivity was compared.", "properties": {"density": {"bar": "met", "least_change_taken_as_resolved": "12%"}, "Young's modulus": {"bar": "missed, with an error in a change of 21% (23% among films), against a bar of 11% and 64% for predicting no change", "least_change_taken_as_resolved": "26%"}, "refractive index": {"bar": "missed, with an error in a change of 4.1% among films, against a bar of 3.5% and 19% for predicting no change", "least_change_taken_as_resolved": "7%"}, "dielectric constant κ": {"bar": "missed, with an error in a change of 37% (45% among films), against a bar of 15% and 90% for predicting no change", "least_change_taken_as_resolved": "57%"}, "Tauc gap": {"bar": "missed, with an error in a change of 23%, against a bar of 9% and 39% for predicting no change", "least_change_taken_as_resolved": "26%"}, "mean bond length": {"bar": "missed, with an error in a change of 2.7% among films, against a bar of 2% and 22% for predicting no change", "least_change_taken_as_resolved": "4%"}, "mean coordination number": {"bar": "missed, with an error in a change of 13% (15% among films), against a bar of 10% and 69% for predicting no change", "least_change_taken_as_resolved": "17%"}}}, "atoms_in_the_cell": {"Al": 23, "N": 14, "O": 47, "Sc": 9, "Zr": 10}, "density_g_per_cm3": 3.926, "youngs_modulus_gpa": 147.755, "mean_coordination": 5.0, "mean_bond_length_angstrom": 1.983, "formation_energy_ev_per_atom": -2.956, "static_dielectric_constant": 16.204, "refractive_index": 2.039, "tauc_gap_ev": 3.904, "bulk_modulus_gpa": 121.755, "shear_modulus_gpa": 56.928, "electronic_dielectric_constant": 4.005, "hse06_gap_between_levels_at_gamma_ev": 3.94, "failures": [], "structure_from_the_learned_potential": {"cubic_cell_side_angstrom": 10.698, "positions_angstrom": {"Al": [[6.863, 0.852, 8.572], [7.398, 6.146, 0.531], [1.638, 0.586, 3.21], [9.548, 0.118, 3.574], [1.475, 1.24, 9.542], [3.311, 2.487, 1.308], [9.669, 10.081, 8.935], [1.124, 9.175, 4.618], [4.083, 9.36, 4.327], [3.782, 0.295, 7.325], [2.491, 8.63, 1.782], [0.011, 10.038, 0.761], [8.03, 5.48, 6.063], [1.467, 3.632, 2.818], [10.558, 7.375, 2.308], [1.901, 6.407, 4.743], [9.143, 6.898, 8.985], [9.637, 4.764, 1.608], [3.307, 5.387, 2.349], [9.046, 2.919, 3.86], [4.034, 1.725, 4.249], [5.085, 7.174, 2.372], [2.04, 9.088, 9.602]], "N": [[7.726, 10.522, 3.672], [7.863, 8.949, 5.964], [2.349, 7.317, 9.248], [9.622, 1.516, 4.845], [2.61, 2.122, 3.073], [10.354, 3.485, 2.68], [7.777, 3.955, 4.754], [0.011, 0.496, 2.191], [7.992, 6.857, 7.578], [2.465, 9.576, 3.32], [2.556, 4.159, 1.243], [7.256, 4.27, 7.344], [3.409, 7.07, 1.649], [0.713, 10.271, 9.771]], "O": [[6.981, 6.537, 4.992], [2.785, 1.443, 10.687], [4.867, 3.331, 8.249], [6.947, 1.339, 6.87], [9.863, 0.152, 7.311], [3.385, 7.41, 4.911], [1.407, 3.323, 6.024], [10.114, 5.413, 8.889], [0.763, 8.543, 1.3], [7.729, 9.979, 8.707], [4.967, 1.921, 1.24], [3.034, 9.637, 8.267], [7.956, 5.326, 1.969], [7.007, 5.076, 9.894], [4.77, 0.21, 3.759], [2.223, 5.023, 3.722], [9.94, 3.099, 7.474], [5.515, 2.669, 3.966], [4.915, 6.915, 7.222], [3.242, 9.371, 0.291], [2.219, 1.417, 7.876], [5.005, 5.496, 3.061], [1.385, 0.351, 5.012], [4.647, 4.475, 6.005], [10.038, 9.408, 4.614], [7.846, 1.938, 9.593], [9.073, 10.346, 0.113], [4.098, 1.705, 6.06], [5.809, 8.372, 9.398], [1.932, 6.015, 6.461], [6.155, 7.301, 1.03], [5.107, 0.548, 8.674], [8.498, 7.33, 10.54], [1.962, 4.271, 8.576], [4.102, 9.586, 6.123], [0.789, 7.404, 3.839], [0.14, 5.973, 1.292], [1.17, 8.505, 6.259], [6.158, 10.321, 0.938], [9.842, 5.965, 5.962], [0.098, 2.131, 10.161], [5.46, 8.303, 3.643], [10.018, 8.354, 8.441], [9.117, 3.864, 0.207], [8.923, 7.869, 2.63], [4.182, 5.55, 9.93], [7.876, 2.394, 2.4]], "Sc": [[8.251, 0.236, 5.855], [6.304, 0.89, 2.579], [4.546, 0.352, 10.633], [3.176, 3.253, 7.16], [5.047, 6.235, 5.209], [6.691, 4.08, 3.039], [6.618, 8.278, 7.508], [7.292, 9.069, 10.634], [4.31, 7.531, 10.337]], "Zr": [[9.679, 8.063, 6.43], [7.593, 8.502, 3.959], [2.958, 7.893, 7.125], [9.392, 1.94, 0.795], [0.436, 4.768, 7.16], [2.121, 5.421, 10.156], [0.351, 1.554, 6.326], [6.189, 3.048, 6.03], [5.609, 5.125, 8.392], [8.562, 3.726, 8.899]]}}, "structure_relaxed_by_dft": {"cubic_cell_side_angstrom": 10.686, "positions_angstrom": {"Al": [[6.838, 0.846, 8.561], [7.405, 6.151, 0.546], [1.635, 0.597, 3.213], [9.537, 0.112, 3.566], [1.464, 1.266, 9.532], [3.312, 2.507, 1.304], [9.656, 10.097, 8.934], [1.111, 9.156, 4.602], [4.074, 9.333, 4.33], [3.768, 0.285, 7.325], [2.489, 8.626, 1.777], [0.004, 10.034, 0.764], [8.04, 5.47, 6.046], [1.472, 3.634, 2.838], [10.561, 7.359, 2.273], [1.903, 6.408, 4.739], [9.181, 6.902, 8.997], [9.634, 4.755, 1.609], [3.311, 5.383, 2.33], [9.032, 2.922, 3.865], [4.033, 1.717, 4.255], [5.095, 7.167, 2.379], [2.009, 9.074, 9.595]], "N": [[7.718, 10.487, 3.645], [7.862, 8.947, 5.964], [2.315, 7.296, 9.239], [9.596, 1.504, 4.832], [2.62, 2.131, 3.075], [10.346, 3.483, 2.689], [7.761, 3.963, 4.754], [0.012, 0.512, 2.184], [8.065, 6.871, 7.556], [2.462, 9.576, 3.312], [2.532, 4.167, 1.231], [7.262, 4.288, 7.338], [3.417, 7.075, 1.658], [0.706, 10.285, 9.768]], "O": [[6.978, 6.538, 5.011], [2.776, 1.459, 10.676], [4.881, 3.311, 8.204], [6.925, 1.334, 6.866], [9.84, 0.179, 7.313], [3.387, 7.423, 4.904], [1.402, 3.315, 5.995], [10.17, 5.433, 8.903], [0.767, 8.537, 1.276], [7.715, 9.969, 8.706], [4.967, 1.939, 1.243], [3.018, 9.613, 8.266], [7.955, 5.31, 1.977], [7.007, 5.092, 9.89], [4.761, 0.197, 3.764], [2.24, 5.031, 3.716], [9.924, 3.116, 7.454], [5.523, 2.648, 3.976], [4.929, 6.885, 7.22], [3.229, 9.362, 0.286], [2.215, 1.412, 7.867], [5.012, 5.483, 3.044], [1.367, 0.339, 5.006], [4.618, 4.458, 5.971], [10.015, 9.376, 4.589], [7.815, 1.939, 9.571], [9.052, 10.361, 0.125], [4.086, 1.686, 6.063], [5.813, 8.333, 9.397], [1.973, 5.98, 6.453], [6.17, 7.306, 1.047], [5.089, 0.53, 8.667], [8.502, 7.329, 10.53], [1.954, 4.236, 8.57], [4.1, 9.569, 6.126], [0.811, 7.393, 3.795], [0.157, 5.957, 1.242], [1.172, 8.455, 6.232], [6.123, 10.304, 0.93], [9.857, 5.944, 5.923], [0.081, 2.157, 10.131], [5.46, 8.289, 3.657], [10.024, 8.376, 8.455], [9.091, 3.857, 0.219], [8.925, 7.852, 2.594], [4.141, 5.545, 9.913], [7.874, 2.375, 2.407]], "Sc": [[8.23, 0.234, 5.858], [6.283, 0.874, 2.577], [4.52, 0.358, 10.624], [3.163, 3.257, 7.135], [5.041, 6.221, 5.201], [6.682, 4.062, 3.031], [6.628, 8.249, 7.505], [7.281, 9.055, 10.637], [4.281, 7.505, 10.325]], "Zr": [[9.665, 8.048, 6.45], [7.603, 8.474, 3.95], [2.963, 7.88, 7.118], [9.377, 1.927, 0.808], [0.442, 4.768, 7.14], [2.002, 5.409, 10.15], [0.339, 1.56, 6.308], [6.173, 3.046, 6.04], [5.582, 5.116, 8.424], [8.56, 3.714, 8.896]]}}, "run_times": ["melt and quench on the learned potential PET-MAD-S 1.6 (with VASP's single points, to correct its pressure), 6 runs (98 to 103 atoms): 2,835 to 4,000 s each on 4 vCPUs (Intel Xeon).", "r²SCAN+rVV10 relaxation in VASP, 6 runs (98 to 103 atoms): 400 to 2,243 s each on 16 vCPUs (AMD EPYC, Intel Xeon).", "r²SCAN response to a field in VASP, 4 runs (103 atoms): 1,353 to 2,244 s each on 16 vCPUs (AMD EPYC).", "r²SCAN+rVV10 force constants in VASP, 4 runs (103 atoms): 620 to 934 s each on 16 vCPUs (AMD EPYC, Intel Xeon).", "r²SCAN+rVV10 elastic constants in VASP, 6 runs (98 to 103 atoms): 667 to 1,349 s each on 16 vCPUs (AMD EPYC, Intel Xeon).", "HSE06 levels in VASP, 4 runs (103 atoms): 118 to 332 s each on 16 vCPUs (AMD EPYC, Intel Xeon).", "r²SCAN optical spectrum in VASP, 4 runs (103 atoms): 766 to 1,036 s each on 16 vCPUs (AMD EPYC)."]}